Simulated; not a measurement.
{"formula": "SrCa3O4", "space_group": "Pm-3m", "property": "phonon spectrum", "method": {"name": "harmonic phonons by finite displacements in r²SCAN", "program": "The DFT code for the forces and phonopy 4.13 for the interpolation, with our own scripts for the force constants and sums", "known_error": "In our tests of r²SCAN on insulators without moments, the highest optical frequency at Γ, without any longitudinal shift, was typically 1.3% from the measured one (91 crystals) and the entropy at 298 K 1.2% (62), with nine in ten within about 6 and 4%, but one soft polar mode was 30% too low."}, "notes": ["The force constants are from frozen waves at 6 distinct wavevectors, on a superlattice that is at least 16 Å across.", "The LO–TO splitting is from Born charges and ε∞ found by perturbation theory with r²SCAN.", "The optical frequencies at Γ are without the shift of the longitudinal modes.", "The sums over the modes are given whether or not the crystal survives to each temperature, and leave out anharmonicity and thermal expansion.", "An instability between the calculated wavevectors could be missed, as could a weak one to a uniform strain.", "The Debye temperature is that of a Debye spectrum with the same mean frequency, and can lie far from the usual one, which rests on the sound waves.", "The dispersion's lines are in the reciprocal axes of the conventional cell, and run from Γ up to the wave that doubles the primitive cell. A point with * is interpolated, which is least sure for the lowest branches, and can make a real mode imaginary. At ζ = 0 the longitudinal modes have their shift for that direction.", "The remaining notes are on the crystal's structure and ground state.", "The gap in r²SCAN is typically 20 to 30% too narrow, by our tests."], "values": {"has_imaginary_modes": false, "highest_frequency_cm-1": 545, "optical_frequencies_at_gamma_cm-1": [153, 153, 153, 196, 196, 196, 220, 220, 220, 228, 228, 228, 248, 248, 248, 333, 333, 333, 406, 406, 406], "highest_longitudinal_frequency_at_gamma_cm-1": 545, "frequencies_at_zone_boundary_cm-1": {"X": [110, 110, 141, 141, 190, 199, 217, 221, 223, 223, 225, 225, 239, 239, 250, 250, 304, 322, 322, 378, 397, 397, 437, 516], "M": [146, 148, 148, 148, 158, 207, 209, 209, 246, 246, 251, 257, 257, 259, 259, 263, 287, 289, 395, 407, 427, 427, 434, 523], "R": [147, 147, 147, 156, 156, 159, 159, 159, 246, 246, 246, 261, 261, 261, 328, 328, 328, 353, 408, 408, 440, 440, 440, 535]}, "dispersion_cm-1": {"(ζ, 0, 0)": {"ζ = 0": [0, 0, 0, 153, 153, 155, 196, 196, 196, 220, 220, 228, 228, 228, 247, 248, 248, 325, 333, 333, 375, 406, 406, 545], "ζ = 1/8*": [36, 36, 62, 155, 155, 163, 198, 198, 200, 221, 221, 231, 231, 242, 247, 247, 247, 332, 332, 334, 383, 405, 405, 544], "ζ = 1/4*": [69, 69, 119, 155, 155, 178, 205, 205, 209, 224, 224, 236, 236, 243, 246, 246, 271, 329, 329, 353, 402, 402, 404, 538], "ζ = 3/8*": [96, 96, 148, 148, 166, 191, 216, 216, 218, 226, 226, 232, 239, 239, 247, 247, 295, 324, 324, 371, 398, 398, 426, 525], "ζ = 1/2": [110, 110, 141, 141, 190, 199, 217, 221, 223, 223, 225, 225, 239, 239, 250, 250, 304, 322, 322, 378, 397, 397, 437, 516]}, "(ζ, ζ, 0)": {"ζ = 0": [0, 0, 0, 153, 153, 155, 196, 196, 196, 220, 220, 228, 228, 228, 247, 248, 248, 325, 333, 333, 375, 406, 406, 545], "ζ = 1/8*": [51, 53, 86, 156, 158, 167, 195, 199, 208, 222, 224, 233, 235, 245, 246, 247, 252, 331, 332, 345, 388, 404, 407, 542], "ζ = 1/4": [96, 99, 155, 161, 171, 179, 187, 204, 227, 235, 239, 240, 244, 244, 250, 252, 274, 321, 358, 375, 398, 411, 421, 533], "ζ = 3/8*": [128, 135, 155, 155, 170, 188, 207, 224, 225, 243, 247, 249, 250, 255, 255, 266, 282, 302, 395, 397, 401, 419, 442, 524], "ζ = 1/2": [146, 148, 148, 148, 158, 207, 209, 209, 246, 246, 251, 257, 257, 259, 259, 263, 287, 289, 395, 407, 427, 427, 434, 523]}, "(ζ, ζ, ζ)": {"ζ = 0": [0, 0, 0, 153, 153, 155, 196, 196, 196, 220, 220, 228, 228, 228, 247, 248, 248, 325, 333, 333, 375, 406, 406, 545], "ζ = 1/8*": [63, 63, 105, 157, 157, 175, 192, 206, 206, 226, 226, 231, 242, 242, 250, 253, 253, 326, 345, 345, 394, 406, 406, 540], "ζ = 1/4*": [112, 112, 159, 159, 171, 179, 201, 201, 221, 238, 239, 239, 254, 254, 259, 278, 278, 323, 385, 385, 408, 408, 436, 534], "ζ = 3/8*": [141, 141, 156, 156, 159, 166, 173, 173, 244, 246, 246, 259, 259, 265, 295, 312, 312, 335, 405, 405, 428, 428, 451, 533], "ζ = 1/2": [147, 147, 147, 156, 156, 159, 159, 159, 246, 246, 246, 261, 261, 261, 328, 328, 328, 353, 408, 408, 440, 440, 440, 535]}}, "density_of_states": {"bin_width_cm-1": 40, "percent_of_modes": [0, 1, 3, 12, 13, 14, 25, 5, 4, 7, 10, 2, 0, 4]}, "mean_frequency_cm-1": 267, "mean_frequency_by_element_cm-1": {"Sr": 176, "Ca": 218, "O": 327}, "debye_temperature_of_the_mean_frequency_K": 513, "widest_gap_cm-1": 64, "branch_groups": [{"branches": 23, "range_cm-1": [0, 452], "kinetic_energy_percent": {"O": 48, "Ca": 39, "Sr": 13}}, {"branches": 1, "range_cm-1": [516, 545], "kinetic_energy_percent": {"O": 87, "Ca": 10}}], "zero_point_energy_meV_per_atom": 49.7, "vibrational_free_energy_meV_per_atom": {"50 K": 50, "100 K": 48, "200 K": 38, "298 K": 19, "600 K": -79, "1000 K": -266}, "vibrational_entropy_J_per_K_mol_atoms": {"50 K": 0.8, "100 K": 4.7, "200 K": 14.5, "298 K": 22.5, "600 K": 38.6, "1000 K": 51.0}, "isochoric_heat_capacity_J_per_K_mol_atoms": {"50 K": 2.4, "100 K": 9.7, "200 K": 18.3, "298 K": 21.5, "600 K": 24.0, "1000 K": 24.6}, "isochoric_specific_heat_at_298_K_J_per_g_K": 0.632, "mean_on_site_force_constant_N_per_m": {"Sr": 188, "Ca": 125, "O": 110}, "rms_displacement_along_one_axis_at_298_K_Å": {"Sr": 0.066, "Ca": 0.076, "O": 0.083}, "rms_displacement_along_one_axis_at_0_K_Å": {"Sr": 0.036, "Ca": 0.047, "O": 0.06}}, "structure": {"cell": {"a": 4.901}, "sites": [["Sr", "1a", 0, 0, 0], ["Ca", "3c", 0, 0.5, 0.5], ["O", "1b", 0.5, 0.5, 0.5], ["O", "3d", 0.5, 0, 0]], "relaxed_in": "r²SCAN", "starting_structure": "a calculated one from the Materials Project"}, "ground_state": {"method": "r²SCAN", "program": "dft", "energy_above_hull_meV_per_atom": 45, "magnetic_order": "none"}, "notes_on_the_results": {"notes": ["The zone's boundary is listed only where a wave doubles the cell. The softest mode there has 69% of its kinetic energy on Sr, 20% on Ca and 11% on O, and moves the atoms mostly across the wavevector. Sr moves furthest."]}, "run_times": {"this_property": ["r²SCAN single point, 11 runs: from 6 s (8 atoms, 128 k-points) to 24 s (16 atoms, 64 k-points) on 4 vCPUs (AMD EPYC), summing to 3.2 min.", "r²SCAN single point, 8 runs (32 atoms, 32 k-points): 14 to 20 s each on 16 vCPUs (AMD EPYC), summing to 2.2 min.", "r²SCAN DFPT permittivity and Born charges with their ground state (8 atoms, 5×5×5 k-mesh, further k-points of its own for the field's response): 8 s on 4 vCPUs (AMD EPYC 9R45).", "phonopy, phonon spectrum and thermal properties from given force constants (8 atoms): 2 s on 4 vCPUs (Intel Xeon).", "phonopy, phonon density of states from given force constants (8 atoms): 2 s on 4 vCPUs (Intel Xeon).", "phonopy, phonon dispersion from given force constants (8 atoms): 3 s on 4 vCPUs (Intel Xeon).", "Together these used 49 vCPU-minutes."]}}